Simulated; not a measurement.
{"formula": "MgZnTe2", "space_group": "P-4m2", "property": "Bader charges", "method": {"name": "r²SCAN+rVV10, with Bader's analysis of the density", "program": "our DFT code", "known_error": "In our tests on over 100 crystals, our DFT code's and VASP's mean charges of an element differed by 0.01 e in the median, and by about 0.3 e at most, in perchlorates, where our DFT code's match a calculation with all the electrons."}, "notes": ["A Bader charge is not an oxidation state: in a salt it's usually smaller, and in an alloy it also counts how the atoms share the space.", "Our own script averages the atoms' charges, and gives any maximum of the density on a bond between two like atoms of a non-metal or metalloid to those atoms.", "The values leave out spin–orbit coupling.", "The remaining notes are on the crystal's structure and ground state.", "The gap in r²SCAN+rVV10 is typically 20 to 30% too narrow, by our tests.", "With spin–orbit coupling a gap in r²SCAN+rVV10 is usually too narrow, so it needn't be nearer the real one than the gap without."], "caution": "The crystal's structure or ground state is in some doubt; see the notes after the results.", "structure": {"cell": {"a": 4.409, "c": 6.319}, "sites": [["Mg", "1a", 0, 0, 0], ["Zn", "1c", 0.5, 0.5, 0.5], ["Te", "2g", 0, 0.5, 0.2651]], "relaxed_in": "r²SCAN+rVV10", "starting_structure": "a calculated one, made by putting other elements into a structure from the Materials Project or the Crystallography Open Database and relaxing it with the learned potential PET-OMat"}, "values": {"mean_charges_e": {"Mg": 1.6, "Zn": 0.63, "Te": -1.11}, "mean_basin_volumes_Å3": {"Mg": 7.5, "Zn": 17.1, "Te": 49.1}}, "ground_state": {"method": "r²SCAN+rVV10", "program": "our DFT code", "energy_above_hull_meV_per_atom": 21, "magnetic_order": "none"}, "notes_on_the_results": {"notes": ["The remaining notes are on the crystal's structure and ground state.", "Another structure of this formula, one from Alexandria in space group I-42d, lies 6 meV per atom below the crystal."]}, "run_times": {"this_property": ["Our DFT code, r²SCAN+rVV10 single point with Bader charges (4 atoms, 294 k-points): 8 s on 4 vCPUs (AMD EPYC)."]}}